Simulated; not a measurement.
{"formula": "La2CdO2S2", "space_group": "P4_2/nmc", "property": "orbital make-up of the electronic states", "method": {"name": "r²SCAN, with Löwdin's projections of the states", "program": "our DFT code", "known_error": "In our tests on 61 crystals, our DFT code and VASP agreed within 0.05 eV on a centre and 1 point on a share nine times in ten, but another choice of orbitals often changes a share by 10 to 60% of itself, and typically moves a centre by 0.1 eV, or by 0.3 for an early metal's d and 0.7 for a metal's p."}, "notes": ["Our DFT code projects the states on free atoms' orbitals, made orthogonal by Löwdin's method, and our own script averages over energy, so counts and shares are approximate.", "A shell's centre is the mean energy of the middle 80% of its filled states, over all its element's atoms, and its marks are the means around their 10% and 90% points. Its count includes its share of the bonds, so a formally empty shell has one too.", "What a shell has below the lowest energy that is counted, as in the 2s bands of N, O and F, is left out, so its count can be short.", "In our tests against measurement (in arXiv:1505.05245 and arXiv:2007.11150), r²SCAN put the d states of Zn and Cd 1.6 to 3.2 eV too high.", "Energies are from the valence-band top, and states are counted down to −12 eV, or −17 for Cd 4d. A shell may have gaps between its marks, so its centre is a mean and needn't be a level. Weight in a distant band can pull a mark far out, and the centre too.", "The shares of the highest filled and the lowest empty state are means over any states that are degenerate with them. Those within 0.3 eV can differ, since a flatter band nearby can outweigh that state.", "The d shell of La is wide enough to take in part of the neighbours' states, so its weight in the filled states can be too high.", "The f shell of La is empty in the free atom, so its count is mixed in from other states, and its weight in the filled states depends much on the projection.", "r²SCAN puts the empty f levels of La too low, so their share of the lowest empty states can be too high.", "The remaining notes are on the crystal's structure and ground state.", "The gap in r²SCAN is typically 20 to 30% too narrow, by our tests."], "caution": "Some of these results are doubtful; see the notes after them.", "values": {"filled_shells": {"La 5d": {"electrons_per_atom": 1.3, "centre_eV": -2.69, "lower_mark_eV": -5.7, "upper_mark_eV": -1.4}, "La 4f": {"electrons_per_atom": 0.2, "centre_eV": -1.8, "lower_mark_eV": -3.0, "upper_mark_eV": -0.7}, "Cd 4d": {"electrons_per_atom": 10.0, "centre_eV": -7.67, "lower_mark_eV": -7.9, "upper_mark_eV": -7.5}, "O 2p": {"electrons_per_atom": 4.7, "centre_eV": -2.28, "lower_mark_eV": -3.1, "upper_mark_eV": -1.1}, "S 3p": {"electrons_per_atom": 5.0, "centre_eV": -1.51, "lower_mark_eV": -3.5, "upper_mark_eV": -0.5}}, "shares_within_0.3_eV_of_the_valence_band_top_percent": {"S 3p": 82, "O 2p": 10, "La 5d": 2, "Cd 4d": 2, "La 4f": 2, "the rest": 2}, "shares_within_0.3_eV_of_the_conduction_band_bottom_percent": {"S 3p": 19, "La 5d": 12, "La 4f": 9, "O 2p": 1, "the rest": 59}, "shares_of_the_highest_filled_state_percent": {"S 3p": 80, "O 2p": 14, "Cd 4d": 2, "La 4f": 1, "La 5d": 1, "the rest": 2}, "shares_of_the_lowest_empty_state_percent": {"S 3p": 17, "La 4f": 5, "La 5d": 4, "O 2p": 1, "the rest": 73}}, "structure": {"origin_choice": 2, "cell": {"a": 4.002, "c": 18.142}, "sites": [["La", "4d", 0.25, 0.25, 0.0693], ["Cd", "2a", 0.75, 0.25, 0.75], ["O", "4c", 0.75, 0.25, 0.5011], ["S", "4d", 0.25, 0.25, 0.3396]], "relaxed_in": "r²SCAN", "starting_structure": "a calculated one, made by putting other elements into a structure from the Materials Project or the Crystallography Open Database and relaxing it with the learned potential PET-OMat"}, "ground_state": {"method": "r²SCAN", "program": "our DFT code", "energy_above_hull_meV_per_atom": 26, "magnetic_order": "none"}, "notes_on_the_results": {"notes": ["The rest of the states lies in shells that aren't named, such as most elements' outer s, or in no orbital, as between the atoms. At the conduction-band bottom it is so large that the named shells are a poor description. Most metals' empty p shells aren't projected on, so their neighbours' counts and shares take in part of that weight."]}, "run_times": {"this_property": ["Our DFT code, r²SCAN single point with density of states (14 atoms, 108 k-points, 588-point k-mesh for the density of states): 27 s on 16 vCPUs (Intel Xeon)."]}}